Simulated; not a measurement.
{"formula": "Dy2Be2GeO7", "space_group": "P-42_1m", "property": "lattice thermal conductivity", "of": {"temperature_K": 600}, "method": {"name": "the phonons' Boltzmann equation with three-phonon, four-phonon and isotope scattering, and wave-like tunnelling between branches, on forces from r²SCAN", "program": "Our DFT code, phono3py 4.13 and FourPhonon 1.3, with our own scripts for the force constants", "known_error": "In our test of r²SCAN near 300 K on 7 crystals with such strongly damped phonons, it was typically a factor of 1.4 from the measured value, and mostly too low."}, "notes": ["The conductivity is a mean over directions, for the perfect lattice as it is at 0 K, whether or not that survives to this temperature.", "The force constants were fitted to the forces in 58 randomly displaced supercells, with Born charges found by perturbation theory in our DFT code with r²SCAN.", "The strongest bonds set the cubic forces' share, which says little of a loosely held atom.", "The carriers' medians are weighted by the heat that each mode carries, and that of the free path needn't be the product of the other two. These medians follow whichever modes still carry the heat, so more scattering can raise them.", "Branches are counted from the lowest at each wavevector.", "The phonons' mesh has 225 wavevectors, and a listed mode's share of the heat is that of all its equivalent wavevectors together. The modes nearest Γ also stand for the longer waves that the mesh misses, so their shares, and those of the lowest frequencies, depend on the mesh.", "Tunnelling between branches is in the conductivity, and is left out of the shares of the heat and of the medians.", "The 4f levels of Dy, which scatter phonons and hold heat in a real crystal, are left out.", "An element's sites are numbered in the order in which the structure lists them.", "Wavevectors q are in the reciprocal axes of the conventional cell.", "Our tests of these vibrations against measurement had no crystal with a partly filled 4f shell in the core.", "The remaining notes are on the crystal's structure and ground state.", "Dy is calculated as trivalent, with its 4f electrons held in the core, so their moment and levels are left out. Its PAW file is pslibrary's, regenerated with an added f projector that was set by agreement with VASP.", "The gap in r²SCAN is usually too narrow, but the 4f levels that are left out, above all Pr's and Tb's, can really lie inside a wide gap, and make the real one narrower still."], "caution": "Some of these results are doubtful; see the notes after them.", "values": {"conductivity_W_per_m_K": 2.9, "conductivity_by_axis_W_per_m_K": {"a": 2.8, "b": 2.8, "c": 3.1}, "isotopically_pure_conductivity_W_per_m_K": 2.9, "conductivity_in_100_nm_grains_W_per_m_K": 2.2, "conductivity_by_axis_within_one_100_nm_grain_W_per_m_K": {"a": 2.2, "b": 2.2, "c": 2.1}, "frequency_below_which_heat_is_carried_in_100_nm_grains_cm-1": {"50%": 62, "90%": 389}, "percent_of_heat_by_the_lowest_three_branches_in_100_nm_grains": 70, "lattice_thermal_diffusivity_mm2_per_s": 0.85, "isochoric_heat_capacity_MJ_per_m3_K": 3.39, "heat_carriers": {"median_free_path_nm": 38, "median_speed_km_per_s": 3.3, "median_lifetime_ps": 8.3, "percent_of_heat_capacity_that_carries_half_the_heat": 0.29}, "frequency_below_which_heat_is_carried_cm-1": {"50%": 51, "90%": 259}, "percent_of_heat_by_frequency_cm-1": {"0 to 50": 37, "50 to 100": 44, "100 to 150": 5, "150 to 200": 2, "200 to 250": 2, "250 to 300": 1, "300 to 350": 1, "350 to 400": 1, "400 to 450": 1, "450 to 500": 1, "over 500": 4}, "percent_of_heat_by_branch": {"1": 19, "2": 37, "3": 23, "4": 2, "5": 0, "6": 1, "7 to 72": 19}, "modes_that_carry_the_most_heat": [{"branch": 3, "at": "q = (0, 0, 1/9)", "equivalent_wavevectors": 2, "frequency_cm-1": 51, "speed_km_per_s": 6.3, "lifetime_ps": 29, "percent_of_heat": 12.0}, {"branch": 2, "at": "q = (1/5, 0, 1/9)", "equivalent_wavevectors": 8, "frequency_cm-1": 44, "speed_km_per_s": 3.5, "lifetime_ps": 23, "percent_of_heat": 11.3}, {"branch": 2, "at": "q = (1/5, 0, 0)", "equivalent_wavevectors": 4, "frequency_cm-1": 35, "speed_km_per_s": 3.7, "lifetime_ps": 22, "percent_of_heat": 7.8}, {"branch": 3, "at": "q = (1/5, 0, 0)", "equivalent_wavevectors": 4, "frequency_cm-1": 58, "speed_km_per_s": 5.6, "lifetime_ps": 7.4, "percent_of_heat": 5.9}, {"branch": 1, "at": "q = (1/5, 0, 1/9)", "equivalent_wavevectors": 8, "frequency_cm-1": 43, "speed_km_per_s": 3.4, "lifetime_ps": 12, "percent_of_heat": 5.4}, {"branch": 2, "at": "q = (1/5, 1/5, 1/9)", "equivalent_wavevectors": 8, "frequency_cm-1": 54, "speed_km_per_s": 3.3, "lifetime_ps": 13, "percent_of_heat": 5.3}, {"branch": 1, "at": "q = (1/5, 0, 0)", "equivalent_wavevectors": 4, "frequency_cm-1": 30, "speed_km_per_s": 3.2, "lifetime_ps": 12, "percent_of_heat": 3.3}, {"branch": 3, "at": "q = (1/5, 0, 1/9)", "equivalent_wavevectors": 8, "frequency_cm-1": 70, "speed_km_per_s": 4.5, "lifetime_ps": 3.0, "percent_of_heat": 2.4}], "heat_capacity_weighted_anharmonic_linewidth_percent_of_frequency": 4.5, "cubic_forces_at_classical_thermal_displacements_percent_of_harmonic": 21, "four_phonon_percent_of_heat_carrying_phonons_scattering": 13, "tunnelling_percent_of_conductivity": 23}, "structure": {"cell": {"a": 7.382, "c": 4.777}, "sites": [["Dy", "4e", 0.1582, 0.6582, 0.4945], ["Be", "4e", 0.3648, 0.8648, 0.0479], ["Ge", "2a", 0, 0, 0], ["O", "2c", 0, 0.5, 0.8145], ["O", "4e", 0.3578, 0.8578, 0.7177], ["O", "8f", 0.0811, 0.1712, 0.7832]], "relaxed_in": "r²SCAN", "starting_structure": "a measured one from the Crystallography Open Database"}, "ground_state": {"method": "r²SCAN", "program": "our DFT code", "energy_above_hull_meV_per_atom": 0, "magnetic_order_without_4f_moments": "none"}, "notes_on_the_results": {"notes": ["The conductivity would be 13% higher without four-phonon scattering, and unchanged in the relaxation-time approximation.", "Our own correction for the longest sound waves, which phono3py's mesh samples poorly, gives 17% of the conductivity.", "The grains' walls are taken to scatter every phonon. The conductivity in grains includes 0.67 W/(m K) of tunnelling, which was calculated again with the walls' scattering added to the modes' widths. The values by axis within one grain include tunnelling.", "Tunnelling isn't calculated again for the mean values without four-phonon scattering and with one isotope of each element, but is held at 0.67 W/(m K).", "By the fitted force constants, the lowest optical mode at Γ is 89 cm⁻¹, moving the atoms mostly along c, with 83% of its kinetic energy on Dy and 12% on O; and the lowest mode of the waves that double the cell, at X, is 67 cm⁻¹, moving the atoms mostly along c, with 70% of its kinetic energy on Dy, 17% on O (10% on O3) and 10% on Ge. A mode can be low because its atoms are heavy, so these shares needn't show which atom is held most loosely.", "At 600 K its phonons are strongly damped. Heat then also shifts their frequencies, which is left out, and can change the value by a third or more.", "A separate calculation of its harmonic spectrum, by frozen waves, found no imaginary mode at its own wavevectors."]}, "run_times": {"this_property": ["Drawing of randomly displaced supercells: 3 s on 4 vCPUs (Intel Xeon).", "Our DFT code, r²SCAN single point, 60 runs: from 9 s (96 atoms, 4 k-points) to 25 s (120 atoms, 2×2×2 k-mesh) on 16 vCPUs (AMD EPYC), summing to 15 min.", "Our DFT code, r²SCAN single point, 2 runs (72 atoms, 4 k-points): 18 s each on 4 vCPUs (AMD EPYC).", "Our DFT code, r²SCAN DFPT permittivity and Born charges with their ground state (24 atoms, 45 k-points, 96-point k-mesh for the field's response in a reduced basis): 92 s on 16 vCPUs (AMD EPYC).", "phono3py and FourPhonon, phonon Boltzmann transport with three-phonon scattering and randomly sampled four-phonon processes, after a fit of force constants to given forces (24 atoms, 225 three-phonon q-points): 3.1 min on 16 vCPUs (AMD EPYC).", "Together these used 5.2 vCPU-hours."]}}